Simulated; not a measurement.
{"formula": "ZrTi7N8", "space_group": "Fm-3m", "property": "dilute substitutional solute", "of": {"solute": "P"}, "method": {"name": "r²SCAN supercell, relaxed in a fixed cell and corrected for its strain", "program": "dft", "known_error": "In pure non-magnetic metals, plain r²SCAN missed 22 measured heats of solution by 0.13 eV on average and up to 0.5, 32 changes of volume by 0.6 Å³ and up to 3.8, with transition metals' the worst, and 18 bindings with a vacancy by 0.07 eV and up to 0.2, and all three heats at saturation were 0.3 to 0.7 eV too high; no compound was checked."}, "notes": ["One atom of P took the place of one of N or Zr or Ti in a supercell of 96 atoms that repeats every 10.5 Å, and the atoms were relaxed in the fixed cell. Each of five unlike sites was calculated.", "No site between the atoms was calculated. Each relaxation kept its starting symmetry, so a lower form with less would have been missed. Zero-point motion and the entropy of vibrations are left out.", "An element's sites are numbered in the order in which the structure lists them."], "caution": "Some of these results are doubtful; see the notes after them.", "values": {"replaces": "N", "site": ["N", "8c", 0.25, 0.25, 0.25], "heat_of_solution_from_its_element_eV": 0.7, "chemical_potential_of_the_replaced_atom_for_that_heat_from_its_element_eV": -2.92, "heat_of_solution_at_saturation_eV": 2.83, "change_of_volume_Å3_per_solute_atom": 11.3}, "structure": {"cell": {"a": 8.569}, "sites": [["Zr", "4a", 0, 0, 0], ["Ti", "4b", 0.5, 0.5, 0.5], ["Ti", "24d", 0, 0.25, 0.25], ["N", "8c", 0.25, 0.25, 0.25], ["N", "24e", 0.2561, 0, 0]], "relaxed_in": "r²SCAN", "starting_structure": "an ordered model of a disordered alloy, made by putting other elements into a structure from the Materials Project or the Crystallography Open Database and relaxing it with the learned potential PET-OMat"}, "ground_state": {"method": "r²SCAN", "program": "dft", "energy_above_hull_meV_per_atom": 33, "magnetic_order": "none"}, "notes_on_the_results": {"notes": ["Its heat of solution on N1 is 0.70 eV, counted from black P (space group Cmce; measured enthalpies usually start from red P or else from white P, which lies higher). That is for the growth of the host that favours the solute most, with a chemical potential, counted from the element at 0 K, of −2.92 eV for N, in equilibrium with solid ZrN from our own calculations and solid Ti₆N₅ from Alexandria. It would be 1.42 eV on N2, 2.93 eV on Zr, 3.14 eV on Ti1 and 3.67 eV on Ti2, in the growth that favours each. So those differences aren't site preferences. In a growth in which the host is poorest in N, the P prefers the site of N1 to that of Zr by 4.12 eV. In a growth in which the host is poorest in Zr, the P prefers the site of N1 to that of Zr by 0.34 eV. In a growth in which the host is poorest in Ti, the P prefers the site of N1 to that of Zr by 0.34 eV. At saturation the heat on N1 is 2.83 eV, with chemical potentials, counted from the elements at 0 K, of −0.24 eV for P and −1.03 eV for N, in equilibrium with solid TiN from the Materials Project and solid ZrP from the Materials Project. The higher that is, the less dissolves. The host lies 33 meV per atom above its competing phases, which set the chemical potentials. Its own atoms' are on average that much higher, and one element's may be several times that, which would shift the heats.", "Relaxing moves the nearest atoms: 6 Ti by 0.18 Å outwards on average. By the cell's stress and the host's bulk modulus, each atom of P would swell the crystal by 11.3 Å³, or 115% of a mean atom's volume. For the fixed cell's strain, 0.08 eV has been taken off its energy there. For so large a misfit, larger cells changed the heats by up to 0.2 eV in our tests. No moment was put on the solute."]}, "run_times": {"this_property": ["Choice of a supercell: 2 s on 16 vCPUs (AMD EPYC).", "r²SCAN single point, 3 runs (16 atoms, 1,080 k-points): 44 s to 2.0 min each on 4 vCPUs (Intel Xeon), summing to 3.6 min.", "r²SCAN single point, 7 runs (96 atoms): from 64 s (3×3×3 k-mesh, spin-polarised) to 4.5 min (180 k-points) on 16 vCPUs (AMD EPYC), summing to 18 min.", "r²SCAN single point, 3 runs (96 atoms): from 6 s (3×3×3 k-mesh, spin-polarised) to 9 s (180 k-points) on one H100 GPU, summing to 20 s.", "r²SCAN relaxation in a fixed cell, 9 runs (96 atoms, 3×3×3 k-mesh): from 38 s (4 steps) to 3.9 min (6 steps) on 16 vCPUs, summing to 15 min.", "r²SCAN relaxation in a fixed cell (96 atoms, 3×3×3 k-mesh, 5 steps): 5 s on one H100 GPU.", "Together these used 9.0 vCPU-hours and 25 s of an H100.", "Its runs, timed or not, include those on the perfect crystal, but not any shared ones behind its elements' energies and its competing phases."]}}